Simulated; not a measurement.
{"formula": "Ti8CrGa2", "space_group": "Immm", "property": "Bader charges", "method": {"name": "r²SCAN, with Bader's analysis of the density", "program": "our DFT code", "known_error": "In our tests on over 100 crystals, our DFT code's and VASP's mean charges of an element differed by 0.01 e in the median, and by about 0.3 e at most, in perchlorates, where our DFT code's match a calculation with all the electrons."}, "notes": ["Sites are numbered by element in the order of the structure's list, and are given only where an element's atoms differ by 0.05 e or more.", "A Bader charge is not an oxidation state: in a salt it's usually smaller, and in an alloy it also counts how the atoms share the space.", "Our own script averages the atoms' charges, and gives any maximum of the density on a bond between two like atoms of a non-metal or metalloid to those atoms.", "Electrons between the atoms, as in an electride, count as an atom's unless the density has a maximum there.", "The remaining notes are on the crystal's structure and ground state.", "r²SCAN puts the magnetic metals Cr, Fe and Co too low in energy beside many of their compounds, so one that has been made can seem unstable, most of all where that element is among its competing phases.", "r²SCAN can give a metal moments that are too large, or that the real one lacks, and can choose the wrong order."], "caution": "The crystal's structure or ground state is in some doubt; see the notes after the results.", "structure": {"cell": {"a": 4.6, "b": 6.055, "c": 12.937}, "sites": [["Ti", "4g", 0, 0.264, 0], ["Ti", "4i", 0, 0, 0.1762], ["Ti", "8l", 0, 0.2294, 0.3675], ["Cr", "2b", 0, 0.5, 0.5], ["Ga", "4j", 0.5, 0, 0.3121]], "relaxed_in": "r²SCAN", "starting_structure": "a calculated one from the Alexandria database"}, "values": {"mean_charges_e": {"Ti": 0.69, "Cr": -1.87, "Ga": -1.84}, "charges_of_unlike_sites_e": {"Ti1": 0.69, "Ti2": 0.75, "Ti3": 0.67}, "mean_basin_volumes_Å3": {"Ti": 13.7, "Cr": 21.6, "Ga": 24.4}}, "ground_state": {"method": "r²SCAN", "program": "our DFT code", "energy_above_hull_meV_per_atom": 65, "magnetic_order": "antiferromagnetic"}, "notes_on_the_results": {"notes": ["The remaining notes are on the crystal's structure and ground state.", "In its magnetic order, a distortion shifts atoms by up to 0.02 Å, which is averaged out in the structure that is given."]}, "run_times": {"this_property": ["Our DFT code, r²SCAN single point with Bader charges (22 atoms, 288 k-points, spin-polarised): 2.4 min on 16 vCPUs (AMD EPYC)."]}}